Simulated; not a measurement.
{"formula": "LaRhGe3", "space_group": "I4mm", "property": "plasma frequency and Fermi velocity", "method": {"name": "r²SCAN", "program": "The DFT code and BoltzTraP2 26.3.1", "known_error": "In our tests on 28 metals, its plasma frequencies missed the measured ones by 13% in the median and were mostly too high, most of all in the magnets Fe and FeSn, at 1.7 and 2.6 times the measured."}, "notes": ["BoltzTraP2 interpolated the bands from 180 irreducible k-points. The sums over the Fermi surface are at 300 K, without spin–orbit coupling. The plasma frequency is Drude's, unscreened. All electrons are taken to have one mean free path λ, which isn't calculated. Correlations that make electrons heavier are left out."], "structure": {"cell": {"a": 4.44, "c": 10.072}, "sites": [["La", "2a", 0, 0, 0], ["Rh", "2a", 0, 0, 0.3404], ["Ge", "2a", 0, 0, 0.5799], ["Ge", "4b", 0, 0.5, 0.238]], "relaxed_in": "r²SCAN", "starting_structure": "a calculated one from the Materials Project"}, "values": {"plasma_frequency_eV": 3.97, "rms_fermi_velocity_1e5_m_per_s": 6.17, "resistivity_times_mean_free_path_1e-16_ohm_m2": 20.0, "lowest_plasma_frequency_eV": 3.89, "highest_plasma_frequency_eV": 4.15, "resistivity_times_mean_free_path_along_best_axis_1e-16_ohm_m2": 17.4, "resistivity_times_mean_free_path_along_worst_axis_1e-16_ohm_m2": 21.5}, "ground_state": {"method": "r²SCAN", "program": "dft", "energy_above_hull_meV_per_atom": 0, "magnetic_order": "none"}, "notes_on_the_results": {"notes": ["The plasma frequency is 3.89 eV in the ab plane and 4.15 along c, with a root mean square of 3.97.", "The resistivity times λ is 21.5 × 10⁻¹⁶ Ω m² in the ab plane and 17.4 along c, with a harmonic mean of 20.0."]}, "run_times": {"this_property": ["r²SCAN single point with band energies, 3 runs (5 atoms, 512 k-points): from 15 s (bands at 89 k-points) to 27 s (bands at 180 k-points) on 4 vCPUs (AMD EPYC), summing to 66 s.", "BoltzTraP2, band interpolation and Boltzmann transport, 2 runs (5 atoms, 3 bands): 6 s (180 irreducible k-points) and 7 s (89 irreducible k-points) on 4 vCPUs (AMD EPYC).", "Together these used 5.3 vCPU-minutes."]}}